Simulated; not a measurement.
{"property": "capture of carriers at a defect's level", "host": "α-Al₂O₃", "formula": "Al2O3", "space_group": "R-3c", "defect": "S on a site of O", "symbol": "S_O", "level": "(+1/0)", "series": ["Capture at the levels of S_O in α-Al₂O₃", "Capture at the (+1/0) level of S_O in α-Al₂O₃, alone and with a neighbouring defect", "Capture at the (+1/0) level of defects on a site of O in α-Al₂O₃", "Capture at the (+1/0) level of S on an anion's site, in several hosts"], "method": "Every value is calculated by DFT, and not measured, in our plane-wave PAW DFT code. Each is under its method's name: the screened hybrid HSE06; DD-r²SCAN, which is r²SCAN with a share of 1/ε∞ = 0.322 of unscreened exact exchange; the middle-range hybrid HISS; or plain r²SCAN, whose gap is too narrow. The cell has 190 sites, on r²SCAN's lattice, with one mean-value k-point and smooth cutoffs centred on 510 eV (HSE06 and HISS) and 540 eV (DD-r²SCAN and r²SCAN). Each charge's start came from a search of many sites, shapes and spins in r²SCAN and HSE06. HSE06 relaxed those starts. To find two states that a downhill path joins, one charge's structure is then given the other charge and relaxed. Each method relaxed both states at those spins, and followed each along the line through the minima, with closed shells kept unpolarised. Lower electronic states were searched for at both minima's structures, and not at the other points. The points take a looser SCF tolerance than the default, which moved a test's energy by under 0.2 meV. Where the carrier leaves its orbital on the defect, the difference of the two curves is extended as a straight line. Levels have Kumagai and Oba's correction (Phys. Rev. B 89, 195205), and count from that method's own band edges. The ions beyond the cell are added, as a second vibration that a point charge displaces, to the relaxation energies, Huang–Rhys factors, light, barriers and cross-sections. Cross-sections follow Alkauskas, Yan and Van de Walle (Phys. Rev. B 90, 075202), on each method's anharmonic curves. All take HSE06's electron–phonon coupling with the bands within 26 meV of the edge, uncorrected for the cell's charge, and a point charge's Sommerfeld factor at HSE06's harmonic mean mass. That analysis is by our own code. There is no spin–orbit coupling, dispersion term, vibrational entropy or narrowing of the gap by vibrations.", "lab_check": {"result": "This kind missed most of the marks that were set before it was compared with measurements. Only its levels passed. The figures are HSE06's, mostly for Si, Ge and GaN, and no gate oxide or silicon nitride was checked.", "levels": "Passed in HSE06 and DD-r²SCAN, and missed in the other two. 55 of 57 were found, and missed by 0.13 eV on average (10% of the gap), and by up to 0.67. DD-r²SCAN's missed by 0.13, HISS's by 0.18 and r²SCAN's by 0.28. Differences within a host missed by 0.14 eV, which is 90% of their mean size, though those over 0.2 eV had the right sign in 93% of pairs. The only three in oxides (Ga₂O₃ and ZnO) were all about 0.4 eV too shallow (34 to 71% of their depth). HSE06's gaps of GaN and AlN are 8% too narrow, and the other hybrids' 5 to 16% too wide. Oxides' gaps may be further off.", "relaxation_energies": "Missed. 20 were too large by 0.17 eV on average (53% of the measured mean), as an offset and not a factor, and the other hybrids' were larger still. In GaN about 0.07 eV of that comes from how the measured ones are defined. Changes within a host were good to 28%, and those over 0.1 eV had the right sign in 96% of pairs. Ten phonon energies were 37% too low, largely as they leave out the ions beyond the cell.", "light": "Missed. All 16 energies were too low, by 0.45 eV on average (17%; DD-r²SCAN's missed by 12% and HISS's by 11%) and by up to 1.3 in ZnO, though changes over 0.2 eV within a host all had the right sign. Ten widths in GaN were within 11% on average, but their order was unreliable.", "cross_sections": "Missed badly. 30 of 44 got a value. The 16 that release under three times their relaxation energy were off by a median factor of 10, and by up to 10⁵. The other 14 were off by a median factor of about 6,000, and by up to 10¹⁰ or more, nearly all too low, as were all 7 at attractive centres.", "barriers": "Missed. The cross-sections' own had a value for only 11, which missed by 0.02 eV on average, or as much as their size. Of the 16 classical barriers on the curves, 8 were under 0.1 eV, and the rest were 0.12 to 2.3 eV. So a high barrier or a small cross-section here doesn't show that the real capture is slow."}, "known_error": "A random sample, of 69 levels of 25 defects, was repeated in HSE06 in a cell about twice as large, at one k-point. In gaps over 2 eV the levels moved by 0.3% of the gap on average, the relaxation energies by 1.5% of their mean and the barriers by 5% of theirs. In narrower gaps those were 1.3%, 7% and 27%, the last mostly in a few cases. Cross-sections typically moved under twofold, but at worst by over 10⁵ (in Ge). By the later, fuller set of those repeats, about one in nine distances between the minima, and one in seven Huang–Rhys factors, moved by 10% or more. Searching 26 crossings in all coordinates changed their barriers by about 20% of their mean, and lowered 5 by over 0.1 eV. In a small cell, VASP's HSE06 repeated 172 sums of the two relaxation energies to 0.3% of their mean in the wider gaps, and to 0.5% in the narrower. In one more it ended in another electronic state, and was 55% higher. A barrier that rests on an extended curve is rough. Searching 47 defects again, with three times the random moves, found a state that was over 0.1 eV lower at 5 of their 154 stable charges (3%), all in oxides.", "definitions": "Q is the mass-weighted distance along the straight line from the higher charge's minimum (x = 0) to the lower's (x = 1). A charge's relaxation energy is its energy at the other's structure above its own minimum. Its phonon energy is from the cell's curvature along Q about that minimum, and its Huang–Rhys factor counts the phonons in its relaxation. A barrier on the curves is the least classical energy at which the two states meet, with the carrier at its band's edge. Tunnelling or a crossing off the line can make a real activation energy far lower, and a repulsive centre's field adds to it. Marcus's is (released − λ)²/4λ, for the mean relaxation energy λ, where the two are within twofold. A capture is inverted if it releases more than the final charge's relaxation energy. Light's energies are vertical ones, between the level and that band's edge. They're given where they lie in the gap and both charges keep the carrier on the defect, and don't show that it glows. A width is at half height, for a Gaussian. It takes one vibration along the line for all those in the cell, and so is narrower than they would give wherever soft and stiff ones both take part. A cross-section is for direct capture by many phonons alone, into one final structure, and is the coefficient over √(3kT/m), with the density-of-states mass. It leaves out capture through excited or hydrogen-like states, other vibrations, Auger capture and light, so a real one can be far larger. The carrier is taken to be in its band, though many oxides trap holes by themselves. A host's atom between the sites, with an empty site beside it, has sometimes just swung aside by about 1 Å, with its bonds whole. A small v is a vacancy.", "band_gap_eV": {"HSE06": 8.11, "DD-r²SCAN": 10.15, "HISS": 9.45, "r²SCAN": 7.15}, "level_above_valence_band_eV": {"HSE06": 1.76, "DD-r²SCAN": 2.74, "HISS": 2.28, "r²SCAN": 1.1}, "distance_between_the_minima_u½Å": {"HSE06": 1.29, "DD-r²SCAN": 1.35, "HISS": 1.36, "r²SCAN": 1.22}, "longest_move_of_an_atom_Å": {"HSE06": 0.14, "DD-r²SCAN": 0.14, "HISS": 0.14, "r²SCAN": 0.13}, "part_of_each_relaxation_energy_from_ions_beyond_the_cell_eV": 0.39, "states": [{"charge": 1, "net_spin_μB": 1, "structure_in_HSE06": "One S lies on a 4-fold site of O, with 4 Al at 2.13 to 2.28 Å and 8 O at 2.67 to 2.74 Å. Only an atom's twelve nearest neighbours are counted, and others may be as near as the last.", "relaxation_energy_eV": {"HSE06": 1.13, "DD-r²SCAN": 1.24, "HISS": 1.25, "r²SCAN": 1.01}, "phonon_energy_meV": {"HSE06": 61, "DD-r²SCAN": 62, "HISS": 62, "r²SCAN": 60}, "Huang_Rhys_factor": {"HSE06": 16.0, "DD-r²SCAN": 17.0, "HISS": 18.0, "r²SCAN": 14.0}}, {"charge": 0, "net_spin_μB": 0, "structure_in_HSE06": "One S lies on a 4-fold site of O, with 4 Al at 2.10 to 2.18 Å and 2 O at 2.69 Å.", "relaxation_energy_eV": {"HSE06": 1.24, "DD-r²SCAN": 1.33, "HISS": 1.35, "r²SCAN": 1.16}, "phonon_energy_meV": {"HSE06": 67, "DD-r²SCAN": 67, "HISS": 67, "r²SCAN": 67}, "Huang_Rhys_factor": {"HSE06": 16.0, "DD-r²SCAN": 18.0, "HISS": 18.0, "r²SCAN": 15.0}}], "electron_capture": {"reaction": "S_O(+1) + e⁻ → S_O(0)", "centre": "attractive", "energy_released_eV": {"HSE06": 6.35, "DD-r²SCAN": 7.41, "HISS": 7.16, "r²SCAN": 6.05}, "barrier_on_the_curves_eV": {"HSE06": "over 2.5", "DD-r²SCAN": "over 2.5", "HISS": "over 2.5", "r²SCAN": "over 2.5"}, "Marcus's_barrier_eV": {"HSE06": "over 2.5", "DD-r²SCAN": "over 2.5", "HISS": "over 2.5", "r²SCAN": "over 2.5"}, "emitted_light_eV": {"HSE06": 5.11, "DD-r²SCAN": 6.08, "HISS": 5.82, "r²SCAN": 4.89}, "its_width_at_0_K_eV": {"HSE06": 0.74, "DD-r²SCAN": 0.76, "HISS": 0.77, "r²SCAN": 0.73}, "absorbed_light_that_frees_the_carrier_eV": {"HSE06": 7.49, "DD-r²SCAN": 8.65, "HISS": 8.42, "r²SCAN": 7.06}, "doubts_on_the_cross_section": "In HSE06 the capture releases over three times its relaxation energy, where one vibration gives far too little, and other routes usually take over. The coupling along the line is very weak, as it is where symmetry forbids it, so other vibrations, or a band just past the edge, may carry the capture. An attractive centre often captures much faster through its hydrogen-like states.", "direct_multiphonon_cross_section_at_300_K_cm²": {"HSE06": "under 1e-24", "DD-r²SCAN": "under 1e-24", "HISS": "under 1e-24", "r²SCAN": "under 1e-24"}, "in_HSE06": {"coupling_eV_per_u½Å": 0.0012, "coupling_taken_at": "S_O(0)", "Sommerfeld_factor_at_300_K": 10.0}}, "hole_capture": {"reaction": "S_O(0) + h⁺ → S_O(+1)", "centre": "neutral", "energy_released_eV": {"HSE06": 1.76, "DD-r²SCAN": 2.74, "HISS": 2.28, "r²SCAN": 1.1}, "barrier_rests_on_an_extended_curve_in": "r²SCAN", "barrier_on_the_curves_eV": {"r²SCAN": 0.0}, "Marcus's_barrier_eV": {"HSE06": 0.07, "DD-r²SCAN": 0.41, "HISS": 0.19, "r²SCAN": 0.0}, "emitted_light_eV": {"HSE06": 0.63, "DD-r²SCAN": 1.5, "HISS": 1.03, "r²SCAN": 0.09}, "its_width_at_0_K_eV": {"DD-r²SCAN": 0.72, "HISS": 0.72}, "absorbed_light_that_frees_the_carrier_eV": {"HSE06": 3.0, "DD-r²SCAN": 4.07, "HISS": 3.63, "r²SCAN": 2.26}, "direct_multiphonon_cross_section_at_300_K_cm²": {"HSE06": 4.9e-16, "DD-r²SCAN": 9.1e-19, "HISS": 5.3e-17, "r²SCAN": 2.5e-15}, "its_range_among_the_hybrids_in_decades": 2.7, "in_HSE06": {"coupling_eV_per_u½Å": 0.025, "coupling_taken_at": "S_O(+1)", "Sommerfeld_factor_at_300_K": 1.0, "coefficient_at_300_K_cm³_per_s": 3.9e-09, "cross_section_cm²": {"150 K": 6.2e-16, "450 K": 4.8e-16}, "its_activation_energy_near_300_K_eV": 0.0}}, "agreement_between_methods": {"the_level_lies": {"in the gap's lower half": "HSE06, DD-r²SCAN, HISS and r²SCAN"}, "the_lower_barrier_on_the_curves_is": {"the hole's": "HSE06, DD-r²SCAN, HISS and r²SCAN"}, "the_electron's_capture_is": {"inverted": "HSE06, DD-r²SCAN, HISS and r²SCAN"}, "the_hole's_capture_is": {"inverted": "HSE06, DD-r²SCAN, HISS and r²SCAN"}, "range_of_λ_among_the_hybrids_as_percent_of_its_mean": 9}, "atoms_in_HSE06": {"orbital_that_takes_the_carrier": "By Löwdin's projections at x = 0.5 and one k-point, which can make like atoms differ, it has 60% on S1 (mostly p), 7% on O1 (mostly p) and 7% on O2 (mostly p), and 1% on the half of the atoms that is furthest from the defect.", "bonds_and_near_distances_that_change_most_Å_from_+1_to_0": ["O1–Al6 2.073 → 1.927", "Al5–O2 2.055 → 1.921", "Al4–S1 2.279 → 2.184", "Al3–S1 2.276 → 2.183", "Al4–O4 1.931 → 2.006", "Al3–O3 1.932 → 2.005"], "columns": "atom | place at x = 0, in Å from the defect's middle | move to x = 1, in Å | moments at x = 0 and 1, in μB | Bader charges likewise", "nearest_atoms": ["S1 | 0.00 0.00 0.00 | 0.03 0.06 0.00 | 0.56 0.00 | -1.05 -1.63", "Al1 | -1.88 0.01 0.99 | 0.05 0.01 -0.03 | 0.01 0.00 | 2.56 2.56", "Al2 | 0.95 -1.62 -1.00 | -0.01 0.05 0.04 | 0.01 0.00 | 2.56 2.56", "Al3 | 0.81 1.58 1.42 | 0.01 -0.07 0.00 | 0.03 0.00 | 2.57 2.56", "Al4 | 0.97 1.49 -1.42 | -0.07 -0.02 -0.01 | 0.03 0.00 | 2.57 2.56", "O1 | -0.77 1.49 -2.10 | -0.04 0.08 -0.11 | 0.08 0.00 | -1.67 -1.73", "O2 | 1.68 0.08 2.10 | 0.08 0.00 0.10 | 0.08 0.00 | -1.68 -1.73", "O3 | 0.12 2.73 0.03 | -0.01 0.02 -0.01 | 0.00 0.00 | -1.72 -1.72", "O4 | 2.31 1.47 -0.03 | 0.02 0.00 0.01 | 0.00 0.00 | -1.72 -1.72", "Al5 | 3.21 0.06 3.48 | -0.01 -0.01 0.00 | 0.01 0.00 | 2.59 2.59", "Al6 | -1.56 2.82 -3.49 | 0.00 -0.01 0.00 | 0.01 0.00 | 2.59 2.59"]}, "curves_in_HSE06": {"columns": "x | Q in u½Å | the cell's energy in eV above its own minimum, of S_O(+1) | of S_O(0). Brackets mark a point that the curve leaves out, as one charge's electrons are changing their state there or before it, and a dash one that wasn't obtained.", "points": ["-1.89 | -2.44 | 2.600 | 6.611", "-1.38 | -1.79 | 1.399 | 4.579", "-0.90 | -1.17 | 0.599 | 2.971", "-0.44 | -0.56 | 0.139 | 1.718", "0.00 | 0.00 | 0.000 | 0.849", "0.25 | 0.32 | 0.046 | 0.483", "0.50 | 0.65 | 0.185 | 0.217", "0.75 | 0.97 | 0.416 | 0.055", "1.00 | 1.29 | 0.739 | 0.000", "1.40 | 1.81 | 1.441 | 0.146", "1.81 | 2.34 | (2.320) | 0.611", "2.21 | 2.86 | – | 1.413", "2.63 | 3.40 | – | 2.616"]}, "host_crystal": {"primitive_cell_Å": ["-4.7596 0.0000 0.0000", "2.3798 -4.1219 0.0000", "-2.3798 1.3740 4.3321"], "supercell_matrix": [[-2, -3, -1], [0, 2, -1], [3, 0, -1]], "nearest_image_Å": 12.7, "means_over_directions_in_r²SCAN": {"optical_permittivity": 3.1, "static_permittivity": 10.1, "mean_longitudinal_optical_phonon_meV": 108}, "masses_of_one_band_and_valley_in_HSE06": {"electron": {"density_of_states": 0.38, "harmonic_mean": 0.38}, "hole": {"density_of_states": 2.1, "harmonic_mean": 0.9}}}, "notes_on_the_results": {"notes_with_values_in_HSE06_unless_they_name_another_method": ["S_O(+1) is never the lowest charge (a negative U), by at least 0.29 eV: +4 and 0 are equal at 2.05 eV from the valence band's edge."]}, "run_times": ["HSE06 relaxation and search for lower electronic states in our DFT code, 2 runs (190 atoms): 16 to 17 s each on one H200.", "HSE06 relaxation and search for lower electronic states in our DFT code (190 atoms): 16 s on one H100.", "HSE06 in our DFT code: both charges' relaxations, the points of both curves, and the searches for lower electronic states (190 atoms): 117 s on one H200.", "HSE06 relaxation of the perfect supercell, and band edges in the primitive cell, in our DFT code (190 atoms): 22 s on one H200.", "HSE06 electron–phonon couplings with the band edges in our DFT code (190 atoms): 91 s on one H200.", "DD-r²SCAN in our DFT code: both charges' relaxations, the points of both curves, and the searches for lower electronic states (190 atoms): 173 s on one H200.", "DD-r²SCAN relaxation of the perfect supercell, and band edges in the primitive cell, in our DFT code (190 atoms): 14 s on one H200.", "HISS in our DFT code: both charges' relaxations, the points of both curves, and the searches for lower electronic states (190 atoms): 169 s on one H200.", "HISS relaxation of the perfect supercell, and band edges in the primitive cell, in our DFT code (190 atoms): 28 s on one H200.", "r²SCAN in our DFT code: both charges' relaxations, the points of both curves, and the searches for lower electronic states (190 atoms): 333 s on 32 vCPUs (AMD EPYC).", "r²SCAN relaxation of the perfect supercell, and band edges in the primitive cell, in our DFT code (190 atoms): 12 s on 32 vCPUs (AMD EPYC)."]}